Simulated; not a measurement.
{"formula": "Li2IrO4", "space_group": "C2/m", "property": "band gap", "method": {"name": "HSE06, without phonons or spin–orbit coupling", "program": "The DFT code (and the DFT code for the ground state's spin–orbit coupling)", "known_error": "In our one test on a magnet of a 4d or 5d metal HSE06's gap was about 2 eV wider than the measured one, and in 44 magnetic insulators of 3d metals it missed by 0.7 eV on average."}, "notes": ["Whether the gap is direct is judged in the zone of the magnetic cell, which is twice as large as the crystal's primitive cell and folds its bands.", "HSE06 with spin–orbit coupling isn't set up here for magnets.", "Spin–orbit coupling, which is left out, may change this gap.", "An atomic sphere holds only a third to three quarters of a 4d or 5d ion's spin.", "The remaining notes are on the crystal's structure and ground state.", "The ground state's two gaps alone don't show whether spin–orbit coupling has inverted the bands.", "Without a U, r²SCAN can turn an insulating oxide or halide with moments into a metal.", "The magnetic orders were compared without spin–orbit coupling, which is strong on Ir, and can change which is lowest.", "r²SCAN can give a metal moments that are too large, or that the real one lacks, and can choose the wrong order."], "caution": "Some of these results are doubtful; see the notes after them.", "values": {"band_gap_eV": 1.07, "gap_type": "indirect, but nearly direct", "least_direct_gap_eV": 1.09, "band_gap_with_spin_orbit_eV": null, "sizes_of_the_largest_moments_within_atomic_spheres_μB": {"Ir": 0.37, "O": 0.21}}, "structure": {"cell": {"a": 10.768, "b": 3.097, "c": 4.873, "beta": 107.99}, "sites": [["Li", "4i", 0.3335, 0, 0.4198], ["Ir", "2a", 0, 0, 0], ["O", "4i", 0.1418, 0, 0.3289], ["O", "4i", 0.4271, 0, 0.1498]], "relaxed_in": "r²SCAN", "starting_structure": "a calculated one from the Open Quantum Materials Database"}, "ground_state": {"method": "r²SCAN", "program": "The DFT code, and the DFT code for spin–orbit coupling, in r²SCAN's locally collinear form", "energy_above_hull_meV_per_atom": 57, "band_gap_eV": 0.0, "band_gap_with_spin_orbit_eV": 0.18, "magnetic_order": "antiferromagnetic", "kind_of_order_is_decided_in_this_method": false}, "notes_on_the_results": {"notes": ["HSE06's state is the lower of two that were found with the d or f orbitals filled differently, by 11 meV per atom.", "HSE06 can hold up moments and open a false gap in a compound of a 4d or 5d metal that is really a metal, as many ruthenates and molybdates are.", "The structure was relaxed as a metal's, since r²SCAN leaves it no gap.", "The remaining notes are on the crystal's structure and ground state.", "The magnetic order is undecided, since the lowest states are too close to rank with confidence.", "The run with the coupling has a gap of 0.18 eV, and the ground state has none without it, where one under 0.05 eV counts as none. The spins' common axis was held where it started, and another may be lower in energy.", "With spin–orbit coupling, Ir's spin density can point many ways within each atom, and r²SCAN has no unique form for that. The run with it takes the locally collinear form, which follows the spin's direction at each point. The gap and Ir's spin can depend strongly on that choice, and on the code. The projected form, which is the DFT code's default and takes only the spin along one axis, tends to give narrower gaps, and the multicollinear form wider ones. None is known to be the most accurate."]}, "run_times": {"this_property": ["HSE06 single point with band energies, 3 runs (14 atoms, 135 k-points, spin-polarised): from 60 s (bands at 14 k-points) to 2.2 min (bands at 20 k-points) on 16 vCPUs (Intel Xeon), summing to 4.4 min.", "PBEsol+U single point, 3 runs (14 atoms, 18 k-points, spin-polarised): 2 to 6 s each on 4 vCPUs (AMD EPYC), summing to 13 s.", "PBEsol+U search for the lowest filling of the orbitals (14 atoms, 18 k-points, spin-polarised, light settings): 75 s on 4 vCPUs (Intel Xeon).", "PBEsol+U single point, 3 runs (14 atoms, 18 k-points, spin-polarised): 3 to 8 s each on 4 vCPUs, summing to 15 s.", "Together these used 77 vCPU-minutes."]}}